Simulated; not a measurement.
{"material": "amorphous Sc₀.₉Mg₀.₁O₁.₄₅ on monolayer MoTe₂", "family": "amorphous insulators on monolayer channels", "design": {"channel": "MoTe2", "host": "Sc", "guest": "Mg", "share": 0.1, "nitrogen": 0}, "what": "one cell of amorphous Sc₀.₉Mg₀.₁O₁.₄₅", "formula": "Mg4Sc40O64", "method": "Quenched from the melt with the learned potential PET-MAD, which also gave the vibrations, and relaxed with its cell in r²SCAN (our DFT code). The gap with vibrations is from one snapshot, so its difference from the gap at rest is noisy. A gap is at Γ. It passes over one filled level for every 20 anions, and up to as many empty ones that are spread over fewer than ten atoms. Our DFT code is version 0.2.0, and VASP is version 6.6.1, in our patched build r10. PET-MAD gives forces in two ways, as the gradient of its energy and by a quicker direct prediction, which needn't agree with it. This cell was quenched with the gradient, and the glasses in the method's own check against measurements with the direct forces. The optical permittivity is from r²SCAN in VASP.", "check_against_measurements": {"summary": "This method failed its check, against 20 barriers for holes by photoemission on MoS₂ and WS₂ of one or more layers. A change of insulator was 1.31 eV off (root mean square), where 0.5 was allowed and predicting no change gives 1.28. The values were 1.0 eV off, and the worst, one each of TiO₂ and ZnO, 2.5 eV. Three changes of channel on silica were 0.95 eV off, against 0.57. Six conduction edges by internal photoemission were from 0.4 eV too low to 1.4 eV too high. These figures are from before hydrogen was tethered to the anions in the melt. The channel's gap, which the barrier for electrons subtracts, is unchecked, as are the density, the permittivity and the bonds.", "properties": {}}, "caveats": ["By our own rule, a cell is partly crystallised if its cations' strongest Bragg peak is over half a perfect crystal's. Glassy ones have 0.15 to 0.4 of it, and some lie between.", "The hybrid's gaps of these glasses can miss those of real films by about 2 eV either way. Silica's is 9.9 eV against a measured 8.9 (Afanas'ev and Stesmans, 2000)."], "quench_ps": 14.4, "partly_crystallised": false, "density_g_cm3": 3.567, "optical_permittivity_zz": 4.078, "gap_ev": {"r2scan": 4.311, "hse06": 5.532, "dielectric_dependent_pbe0": 6.245, "dielectric_dependent_pbe0_with_vibrations": 6.032}, "cations": {"Mg": {"anions_around": 4.25, "median_bond_angstrom": 2.004}, "Sc": {"anions_around": 5.675, "median_bond_angstrom": 2.099}}, "largest_force_left_ev_angstrom": 0.03, "structure_from_learned_potential": {"lattice_angstrom": [[11.067, 0.0, 0.0], [0.0, 11.067, 0.0], [0.0, 0.0, 11.067]], "sites_fractional": [["O", 0.2056, 0.2865, 0.0373], ["O", 0.5552, 0.0146, 0.4864], ["Mg", 0.7928, 0.0902, 0.8403], ["O", 0.035, 0.9069, 0.7885], ["O", 0.9666, 0.655, 0.2673], ["Sc", 0.5104, 0.0821, 0.8675], ["O", 0.0369, 0.9264, 0.2533], ["Sc", 0.896, 0.423, 0.8831], ["O", 0.6174, 0.7317, 0.7246], ["Sc", 0.9143, 0.8843, 0.6497], ["O", 0.294, 0.8657, 0.7363], ["Sc", 0.7681, 0.4491, 0.1329], ["O", 0.7299, 0.6014, 0.5304], ["Sc", 0.5939, 0.328, 0.967], ["O", 0.4715, 0.4632, 0.9641], ["Sc", 0.3623, 0.0272, 0.617], ["O", 0.159, 0.6414, 0.7006], ["Sc", 0.4751, 0.971, 0.1154], ["Sc", 0.7376, 0.0963, 0.1356], ["O", 0.4062, 0.6519, 0.6956], ["O", 0.0206, 0.8326, 0.5057], ["O", 0.6853, 0.2867, 0.131], ["Sc", 0.5081, 0.6117, 0.0574], ["Sc", 0.2551, 0.7037, 0.0969], ["Sc", 0.746, 0.7694, 0.8481], ["Sc", 0.1275, 0.979, 0.4729], ["O", 0.3974, 0.6233, 0.2075], ["O", 0.3982, 0.1749, 0.7437], ["Sc", 0.6677, 0.3033, 0.3411], ["O", 0.3867, 0.9543, 0.9445], ["Sc", 0.6644, 0.6102, 0.3656], ["Sc", 0.0366, 0.1692, 0.6842], ["Sc", 0.3646, 0.5031, 0.3544], ["Mg", 0.3677, 0.2642, 0.1515], ["Sc", 0.196, 0.0071, 0.1971], ["O", 0.7544, 0.7586, 0.3162], ["O", 0.442, 0.2169, 0.9867], ["O", 0.1608, 0.1158, 0.3492], ["O", 0.158, 0.5563, 0.1291], ["Sc", 0.7106, 0.7774, 0.13], ["O", 0.6607, 0.5963, 0.1632], ["O", 0.837, 0.1551, 0.6771], ["Sc", 0.1146, 0.3777, 0.1648], ["Sc", 0.9267, 0.8142, 0.3462], ["O", 0.8273, 0.4347, 0.7181], ["O", 0.36, 0.1868, 0.5041], ["O", 0.6718, 0.2557, 0.5156], ["Sc", 0.7863, 0.107, 0.5096], ["Sc", 0.2071, 0.278, 0.4322], ["O", 0.7753, 0.4526, 0.3242], ["Sc", 0.9498, 0.5044, 0.3705], ["O", 0.7312, 0.4494, 0.9554], ["O", 0.0006, 0.5655, 0.8966], ["Sc", 0.0439, 0.1707, 0.9854], ["O", 0.7982, 0.1657, 0.3275], ["O", 0.8557, 0.7623, 0.0131], ["O", 0.8893, 0.7217, 0.7297], ["O", 0.5481, 0.4187, 0.6831], ["Sc", 0.5622, 0.5885, 0.606], ["Sc", 0.648, 0.9085, 0.3529], ["O", 0.6202, 0.0277, 0.0099], ["O", 0.8061, 0.9321, 0.1889], ["O", 0.4952, 0.2886, 0.2968], ["O", 0.1052, 0.2985, 0.5927], ["Sc", 0.999, 0.6225, 0.0765], ["O", 0.9417, 0.4474, 0.0998], ["Sc", 0.4482, 0.8013, 0.827], ["Sc", 0.4616, 0.1253, 0.361], ["O", 0.762, 0.9265, 0.7614], ["O", 0.1024, 0.7672, 0.0046], ["O", 0.5517, 0.7717, 0.4603], ["O", 0.3055, 0.9004, 0.4777], ["O", 0.602, 0.7538, 0.9707], ["Sc", 0.1507, 0.4706, 0.6268], ["O", 0.2957, 0.8544, 0.1991], ["Sc", 0.0537, 0.7186, 0.8236], ["Mg", 0.8672, 0.578, 0.6302], ["O", 0.0047, 0.5328, 0.5321], ["Sc", 0.7069, 0.3113, 0.6847], ["O", 0.3024, 0.6572, 0.4347], ["Sc", 0.198, 0.9652, 0.8595], ["O", 0.5251, 0.5136, 0.4328], ["O", 0.7786, 0.9197, 0.5066], ["O", 0.1224, 0.0067, 0.0316], ["O", 0.3616, 0.0905, 0.205], ["Sc", 0.3942, 0.781, 0.344], ["O", 0.012, 0.2094, 0.1558], ["O", 0.5085, 0.9563, 0.7276], ["Sc", 0.9805, 0.1749, 0.3236], ["O", 0.362, 0.6812, 0.9504], ["O", 0.1773, 0.0519, 0.625], ["O", 0.9703, 0.087, 0.4976], ["O", 0.6533, 0.2107, 0.8358], ["Sc", 0.2757, 0.7379, 0.6003], ["O", 0.5939, 0.0559, 0.2492], ["O", 0.8798, 0.0634, 0.9949], ["Mg", 0.3692, 0.5402, 0.8332], ["O", 0.0408, 0.3495, 0.3461], ["O", 0.5436, 0.8314, 0.215], ["Sc", 0.9591, 0.9147, 0.0699], ["O", 0.2903, 0.4248, 0.5148], ["O", 0.2681, 0.3613, 0.2723], ["O", 0.1648, 0.1412, 0.8393], ["Sc", 0.4027, 0.3236, 0.6306], ["O", 0.2855, 0.4018, 0.7613], ["Sc", 0.6243, 0.8797, 0.6116], ["Sc", 0.2938, 0.2626, 0.8808], ["O", 0.9649, 0.2615, 0.8514]]}, "structure_after_r2scan": {"lattice_angstrom": [[11.302, 0.353, -0.292], [0.353, 11.171, -0.156], [-0.292, -0.156, 10.785]], "sites_fractional": [["O", 0.2003, 0.2747, 0.0405], ["O", 0.5159, 0.988, 0.4849], ["Mg", 0.787, 0.0891, 0.8397], ["O", 0.0385, 0.9023, 0.7859], ["O", 0.9711, 0.6575, 0.2624], ["Sc", 0.5066, 0.086, 0.8706], ["O", 0.048, 0.9233, 0.2552], ["Sc", 0.8962, 0.4201, 0.8793], ["O", 0.6206, 0.7331, 0.7195], ["Sc", 0.9065, 0.8886, 0.6526], ["O", 0.3009, 0.8682, 0.7319], ["Sc", 0.7754, 0.4408, 0.1296], ["O", 0.7285, 0.5976, 0.5345], ["Sc", 0.5871, 0.3319, 0.9686], ["O", 0.484, 0.4827, 0.9661], ["Sc", 0.3579, 0.0216, 0.6087], ["O", 0.1775, 0.6401, 0.7135], ["Sc", 0.4797, 0.9717, 0.1165], ["Sc", 0.7382, 0.0961, 0.1489], ["O", 0.4172, 0.6539, 0.7016], ["O", 0.0072, 0.8456, 0.504], ["O", 0.6762, 0.2941, 0.1374], ["Sc", 0.5116, 0.6291, 0.0659], ["Sc", 0.2533, 0.6973, 0.0977], ["Sc", 0.749, 0.7704, 0.8465], ["Sc", 0.1168, 0.9781, 0.4649], ["O", 0.4011, 0.6182, 0.2124], ["O", 0.3863, 0.1713, 0.7448], ["Sc", 0.6537, 0.3284, 0.3432], ["O", 0.3889, 0.9637, 0.9468], ["Sc", 0.6684, 0.6133, 0.3632], ["Sc", 0.0373, 0.1731, 0.6769], ["Sc", 0.3763, 0.4882, 0.351], ["Mg", 0.3612, 0.2569, 0.1526], ["Sc", 0.2029, 0.0036, 0.2028], ["O", 0.7589, 0.758, 0.3227], ["O", 0.4366, 0.23, 0.9863], ["O", 0.1543, 0.1198, 0.3488], ["O", 0.1612, 0.551, 0.1205], ["Sc", 0.7198, 0.7761, 0.1291], ["O", 0.6748, 0.5978, 0.1555], ["O", 0.8346, 0.1457, 0.6761], ["Sc", 0.1137, 0.3805, 0.1626], ["Sc", 0.9265, 0.821, 0.3348], ["O", 0.8188, 0.425, 0.7084], ["O", 0.3615, 0.187, 0.5038], ["O", 0.6526, 0.2391, 0.5067], ["Sc", 0.7914, 0.1108, 0.495], ["Sc", 0.2097, 0.2791, 0.4331], ["O", 0.7859, 0.455, 0.3254], ["Sc", 0.9501, 0.5166, 0.3739], ["O", 0.7345, 0.4235, 0.9473], ["O", 0.9943, 0.563, 0.8779], ["Sc", 0.0417, 0.1653, 0.9859], ["O", 0.8015, 0.1836, 0.3201], ["O", 0.8584, 0.7617, 0.0107], ["O", 0.8869, 0.7277, 0.7242], ["O", 0.5463, 0.4161, 0.6759], ["Sc", 0.5639, 0.5872, 0.6006], ["Sc", 0.6356, 0.8954, 0.3615], ["O", 0.616, 0.0327, 0.0217], ["O", 0.819, 0.9263, 0.1918], ["O", 0.4874, 0.2953, 0.2923], ["O", 0.1126, 0.3021, 0.5985], ["Sc", 0.9994, 0.6218, 0.0704], ["O", 0.9424, 0.4551, 0.0875], ["Sc", 0.4559, 0.8021, 0.829], ["Sc", 0.476, 0.1339, 0.3707], ["O", 0.7545, 0.9272, 0.7659], ["O", 0.0958, 0.7613, 0.0054], ["O", 0.5547, 0.7552, 0.4564], ["O", 0.2878, 0.8848, 0.4755], ["O", 0.6057, 0.76, 0.9675], ["Sc", 0.1559, 0.4712, 0.6338], ["O", 0.296, 0.8469, 0.1993], ["Sc", 0.0531, 0.7151, 0.82], ["Mg", 0.8655, 0.571, 0.6392], ["O", 0.0052, 0.5413, 0.544], ["Sc", 0.7001, 0.3049, 0.6851], ["O", 0.324, 0.6451, 0.4429], ["Sc", 0.2014, 0.9632, 0.8554], ["O", 0.548, 0.4949, 0.4156], ["O", 0.7624, 0.9341, 0.5097], ["O", 0.1239, 0.0008, 0.0323], ["O", 0.3669, 0.0866, 0.2153], ["Sc", 0.3911, 0.7738, 0.351], ["O", 0.0037, 0.2263, 0.1515], ["O", 0.5048, 0.9556, 0.7323], ["Sc", 0.979, 0.1987, 0.3236], ["O", 0.3624, 0.6968, 0.955], ["O", 0.1767, 0.0536, 0.619], ["O", 0.9705, 0.1033, 0.492], ["O", 0.6416, 0.2048, 0.8309], ["Sc", 0.277, 0.734, 0.6039], ["O", 0.6076, 0.0507, 0.2684], ["O", 0.8787, 0.0644, 0.9994], ["Mg", 0.3669, 0.551, 0.8351], ["O", 0.046, 0.364, 0.3471], ["O", 0.5468, 0.8239, 0.2061], ["Sc", 0.966, 0.9136, 0.069], ["O", 0.2932, 0.4244, 0.52], ["O", 0.265, 0.3591, 0.2752], ["O", 0.1607, 0.1353, 0.8381], ["Sc", 0.4028, 0.3207, 0.6395], ["O", 0.2901, 0.4057, 0.772], ["Sc", 0.6213, 0.8833, 0.6194], ["Sc", 0.2816, 0.2592, 0.8781], ["O", 0.9683, 0.2602, 0.8465]]}, "run_times": ["r²SCAN and HSE06 on the channel in our DFT code, 2 runs (3 to 12 atoms): 17 to 235 s each on 16 vCPUs (AMD EPYC, Intel Xeon).", "melt and quench of the film with PET-MAD, 16 runs (159 atoms): 1,037 to 3,453 s each on 4 vCPUs (AMD EPYC, Intel Xeon).", "relaxation of the sheet on the film with PET-MAD and D3, 16 runs (195 atoms): 449 to 844 s each on 4 vCPUs (AMD EPYC).", "r²SCAN+rVV10 relaxation of the stack in our DFT code, 15 runs (195 atoms): 122 to 194 s each on 16 vCPUs (AMD EPYC).", "melt, quench and vibrations of the glass with PET-MAD, on its energy's gradient, 6 runs (108 atoms): 1,767 to 1,915 s each on 4 vCPUs (Intel Xeon).", "r²SCAN relaxation of the glass in our DFT code, 6 runs (108 atoms): 91 to 303 s each on 16 vCPUs (AMD EPYC, Intel Xeon).", "levels of the glass in our DFT code, once with HSE06 and twice with dielectric-dependent PBE0, 6 runs (108 atoms): 228 to 357 s each on 16 vCPUs (AMD EPYC).", "r²SCAN+rVV10 relaxation of the stack in our DFT code, with no result as it stopped with an error, 2 runs: 103 to 145 s each on 16 vCPUs (AMD EPYC)."]}